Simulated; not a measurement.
{"formula": "GdFeTeO6", "space_group": "P-31c", "property": "band gap", "method": {"name": "HSE06, without phonons or spin–orbit coupling, but for the values that name the coupling", "program": "dft", "known_error": "In our tests on 44 magnetic insulators of 3d metals, HSE06 missed the measured gap, mostly an edge of absorption, by 0.7 eV on average, and was usually too wide."}, "notes": ["Whether the gap is direct is judged in the zone of the magnetic cell, which is twice as large as the crystal's primitive cell and folds its bands.", "Excitations within a partly filled d shell can absorb light far below this gap.", "That is with the moments along c, and is only an estimate, since a magnet's band edges may be other states in the two methods.", "The remaining notes are on the crystal's structure and ground state.", "r²SCAN+U can choose the wrong magnetic order, or give one to a crystal that really has none."], "caution": "The crystal's structure or ground state is in some doubt; see the notes after the results.", "structure": {"cell": {"a": 5.181, "c": 9.875}, "sites": [["Gd", "2b", 0, 0, 0], ["Fe", "2c", "1/3", "2/3", 0.25], ["Te", "2d", "2/3", "1/3", 0.25], ["O", "12i", 0.0145, 0.371, 0.6408]], "relaxed_in": "r²SCAN+U (U = 2.5 eV on Fe)", "starting_structure": "a guess, made by putting other elements into another crystal's structure, and relaxing or resizing it with learned potentials"}, "values": {"band_gap_eV": 3.85, "gap_type": "indirect", "least_direct_gap_eV": 3.89, "band_gap_with_spin_orbit_eV": 3.85, "sizes_of_the_largest_moments_within_atomic_spheres_μB": {"Gd": 6.89, "Fe": 4.06}}, "ground_state": {"method": "r²SCAN+U", "program": "dft", "energy_above_hull_meV_per_atom": 0, "band_gap_eV": 2.78, "band_gap_with_spin_orbit_eV": 2.78, "magnetic_order": "antiferromagnetic", "kind_of_order_is_decided_in_this_method": false}, "notes_on_the_results": {"notes": ["Spin–orbit coupling doesn't change the gap in r²SCAN+U on this structure, and so is taken not to change HSE06's.", "The remaining notes are on the crystal's structure and ground state.", "The magnetic order is undecided, since the lowest states are too close to rank with confidence."]}, "run_times": {"this_property": ["HSE06 single point with band energies (36 atoms, 16 k-points, bands at 9 k-points, spin-polarised): 4.7 min on 16 vCPUs (Intel Xeon)."]}}